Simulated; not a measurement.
{"material": "amorphous Y₀.₆Si₀.₄O₁.₂₄N₀.₃₁ on 4H-SiC", "family": "amorphous insulators on GaN and silicon carbide", "design": {"channel": "4H-SiC", "host": "Y", "guest": "Si", "share": 0.4, "nitrogen": 0.2}, "what": "one cell of amorphous Y₀.₆Si₀.₄O₁.₂₄N₀.₃₁", "formula": "Y25N13O52Si17", "method": "Quenched from the melt with the learned potential PET-MAD, which also gave the vibrations, and relaxed with its cell in r²SCAN (our DFT code). The gap with vibrations is from one snapshot, so its difference from the gap at rest is noisy. A gap is at Γ. It passes over one filled level for every 20 anions, and up to as many empty ones that are spread over fewer than ten atoms. The optical permittivity is from r²SCAN in VASP.", "check_against_measurements": {"summary": "Barriers for holes were compared with 18 photoemission values from three groups, mostly of simple oxides on GaN. A change of insulator within one group's values was 0.63 eV off, against 1.03 eV for predicting no change, but among the metal oxides alone it was hardly better than predicting no change. Barriers for electrons failed the same check (1.6 eV off, no better than no change), and oxynitrides, the interface's own dipole and the other properties are unchecked.", "properties": {"barrier for holes": {"bar": "missed, with an error in a change of 0.63 eV, where 0.5 was allowed and predicting no change gives 1.03", "least_change_taken_as_resolved": "0.65 eV"}}, "failed": {"barrier for electrons": "an error in a change of 1.63 eV, against a bar of 0.50 and 1.60 for predicting no change"}}, "known_limit": "Against 12 measured cases on GaN and SiC, ten of this method's conduction edges were within about 0.8 eV, as often high as low. MgO's was about 3 eV too low, and that of an oxide of Al and Ti 1.5 eV too high. So a change in the barrier for electrons between insulators was no better than predicting none.", "caveats": ["By our own rule, a cell is partly crystallised if its cations' strongest Bragg peak is over half a perfect crystal's. Glassy ones have 0.15 to 0.4 of it, and some lie between.", "The hybrid's gaps of these glasses can miss those of real films by about 2 eV either way. Silica's is 9.9 eV against a measured 8.9 (Afanas'ev and Stesmans, 2000), and MgO's barriers on GaN are 2.3 eV for holes and 0.1 for electrons, against a measured 1.2 and 2.8 (Supardan and colleagues, 2019)."], "quench_ps": 13.8, "partly_crystallised": false, "density_g_cm3": 4.113, "optical_permittivity_zz": 3.488, "gap_ev": {"r2scan": 3.617, "hse06": 4.482, "dielectric_dependent_pbe0": 5.515, "dielectric_dependent_pbe0_with_vibrations": 5.43}, "cations": {"Si": {"anions_around": 4.0, "median_bond_angstrom": 1.668}, "Y": {"anions_around": 6.52, "median_bond_angstrom": 2.333}}, "largest_force_left_ev_angstrom": 0.054, "structure_from_learned_potential": {"lattice_angstrom": [[11.464, 0.0, 0.0], [0.0, 11.464, 0.0], [0.0, 0.0, 11.464]], "sites_fractional": [["O", 0.7868, 0.4947, 0.7282], ["O", 0.6343, 0.3771, 0.0935], ["O", 0.0205, 0.9933, 0.3321], ["O", 0.1176, 0.1452, 0.1845], ["O", 0.4158, 0.1064, 0.8864], ["O", 0.427, 0.4701, 0.3685], ["Y", 0.8884, 0.7528, 0.0903], ["Y", 0.2359, 0.953, 0.6271], ["Y", 0.5887, 0.4085, 0.4602], ["O", 0.2947, 0.4856, 0.1111], ["Y", 0.9963, 0.071, 0.7919], ["O", 0.281, 0.8867, 0.4424], ["N", 0.8127, 0.1758, 0.3282], ["Y", 0.9716, 0.8055, 0.6276], ["Y", 0.1851, 0.7243, 0.45], ["O", 0.3261, 0.918, 0.8036], ["Si", 0.14, 0.8956, 0.0495], ["Y", 0.2354, 0.666, 0.1171], ["O", 0.8816, 0.9034, 0.8045], ["O", 0.6774, 0.0312, 0.1948], ["Si", 0.9425, 0.2807, 0.9644], ["Si", 0.7026, 0.8886, 0.2099], ["Y", 0.4701, 0.4603, 0.1776], ["O", 0.5926, 0.9039, 0.6038], ["N", 0.2037, 0.3806, 0.4109], ["N", 0.7326, 0.2869, 0.5438], ["Si", 0.0554, 0.4133, 0.4213], ["O", 0.8656, 0.952, 0.4895], ["O", 0.697, 0.6496, 0.4499], ["N", 0.9886, 0.7677, 0.426], ["Si", 0.0633, 0.5317, 0.94], ["O", 0.5806, 0.231, 0.282], ["O", 0.0517, 0.9736, 0.6356], ["O", 0.6424, 0.8567, 0.8326], ["Y", 0.2374, 0.3205, 0.8488], ["N", 0.4713, 0.6436, 0.7771], ["Si", 0.592, 0.6957, 0.3611], ["N", 0.0153, 0.153, 0.9734], ["O", 0.0418, 0.3914, 0.9684], ["Si", 0.8219, 0.2931, 0.423], ["N", 0.8435, 0.8806, 0.2495], ["O", 0.5734, 0.6004, 0.2632], ["O", 0.3741, 0.7384, 0.0095], ["Y", 0.5962, 0.7079, 0.6233], ["Y", 0.2847, 0.7305, 0.8323], ["Si", 0.442, 0.21, 0.3224], ["Si", 0.1462, 0.143, 0.0414], ["O", 0.4012, 0.0743, 0.3189], ["O", 0.0458, 0.6056, 0.0573], ["O", 0.4014, 0.0549, 0.6021], ["Y", 0.7326, 0.0734, 0.5749], ["O", 0.2285, 0.2556, 0.0269], ["Si", 0.8232, 0.5599, 0.8454], ["Y", 0.6831, 0.3146, 0.741], ["O", 0.793, 0.6972, 0.8926], ["O", 0.6265, 0.0564, 0.4169], ["O", 0.8767, 0.2777, 0.0896], ["O", 0.2912, 0.5744, 0.5227], ["N", 0.967, 0.2985, 0.4623], ["O", 0.557, 0.4735, 0.6319], ["O", 0.1162, 0.3536, 0.7057], ["O", 0.5569, 0.5673, 0.0285], ["Y", 0.2996, 0.2271, 0.5721], ["Si", 0.4779, 0.495, 0.7541], ["O", 0.4477, 0.2591, 0.457], ["O", 0.6502, 0.1311, 0.7332], ["O", 0.3681, 0.2874, 0.2319], ["O", 0.1934, 0.8568, 0.1788], ["Y", 0.936, 0.3603, 0.6532], ["O", 0.4925, 0.7324, 0.4568], ["Si", 0.2903, 0.0469, 0.8681], ["Y", 0.5175, 0.0061, 0.7566], ["O", 0.9657, 0.563, 0.8396], ["O", 0.3526, 0.4212, 0.7278], ["Y", 0.2195, 0.0103, 0.3062], ["O", 0.1913, 0.1093, 0.4798], ["N", 0.0187, 0.5194, 0.5235], ["O", 0.1506, 0.7861, 0.9629], ["Y", 0.9247, 0.0815, 0.172], ["Y", 0.1887, 0.3562, 0.1962], ["O", 0.8684, 0.2904, 0.8442], ["N", 0.1631, 0.7441, 0.6566], ["Si", 0.7734, 0.814, 0.8015], ["O", 0.7712, 0.4162, 0.3586], ["Y", 0.004, 0.1054, 0.4939], ["O", 0.1869, 0.5452, 0.8715], ["O", 0.8443, 0.616, 0.2051], ["O", 0.0125, 0.4459, 0.2857], ["O", 0.0008, 0.9214, 0.071], ["O", 0.7681, 0.4904, 0.9593], ["Y", 0.4794, 0.9364, 0.4527], ["Si", 0.2942, 0.5009, 0.402], ["Y", 0.8107, 0.4338, 0.1707], ["Si", 0.9247, 0.8889, 0.3727], ["O", 0.6949, 0.8218, 0.0854], ["Si", 0.623, 0.4554, 0.9754], ["N", 0.2066, 0.1272, 0.7727], ["Y", 0.5507, 0.7379, 0.966], ["O", 0.61, 0.8303, 0.3032], ["O", 0.242, 0.6016, 0.3089], ["O", 0.7832, 0.7469, 0.677], ["Y", 0.8827, 0.6038, 0.3918], ["Si", 0.6757, 0.1253, 0.3047], ["O", 0.9065, 0.1559, 0.6523], ["Y", 0.17, 0.5355, 0.6586], ["N", 0.5556, 0.4105, 0.8548], ["N", 0.2127, 0.0167, 0.9979]]}, "structure_after_r2scan": {"lattice_angstrom": [[11.486, -0.275, -0.295], [-0.275, 11.298, -0.004], [-0.295, -0.004, 11.568]], "sites_fractional": [["O", 0.832, 0.4939, 0.7466], ["O", 0.6424, 0.371, 0.1008], ["O", 0.0111, 0.005, 0.3347], ["O", 0.1165, 0.135, 0.1774], ["O", 0.4188, 0.1019, 0.895], ["O", 0.4423, 0.481, 0.3794], ["Y", 0.8667, 0.7581, 0.0912], ["Y", 0.2334, 0.9459, 0.6211], ["Y", 0.5991, 0.4136, 0.4696], ["O", 0.3347, 0.4876, 0.0942], ["Y", 0.0092, 0.046, 0.7953], ["O", 0.27, 0.8838, 0.4412], ["N", 0.8075, 0.2016, 0.315], ["Y", 0.9738, 0.7848, 0.6282], ["Y", 0.1682, 0.7124, 0.4357], ["O", 0.3169, 0.9165, 0.8022], ["Si", 0.1423, 0.883, 0.0549], ["Y", 0.2886, 0.6714, 0.1299], ["O", 0.8887, 0.8801, 0.7983], ["O", 0.6669, 0.0438, 0.193], ["Si", 0.935, 0.2677, 0.9536], ["Si", 0.69, 0.9005, 0.2052], ["Y", 0.4879, 0.4606, 0.1854], ["O", 0.587, 0.9121, 0.6048], ["N", 0.2126, 0.3837, 0.4396], ["N", 0.7433, 0.2889, 0.5513], ["Si", 0.0623, 0.4107, 0.4198], ["O", 0.8521, 0.9662, 0.4803], ["O", 0.6548, 0.6313, 0.4042], ["N", 0.9756, 0.779, 0.4278], ["Si", 0.0794, 0.5233, 0.949], ["O", 0.5725, 0.2448, 0.2894], ["O", 0.0495, 0.9591, 0.6326], ["O", 0.6477, 0.8588, 0.8229], ["Y", 0.2378, 0.3204, 0.8461], ["N", 0.4642, 0.6435, 0.7715], ["Si", 0.5509, 0.7106, 0.3413], ["N", 0.0076, 0.1422, 0.967], ["O", 0.0289, 0.3833, 0.9301], ["Si", 0.8259, 0.2999, 0.4308], ["N", 0.8317, 0.886, 0.2459], ["O", 0.4764, 0.6565, 0.231], ["O", 0.3891, 0.7503, 0.9941], ["Y", 0.5717, 0.7115, 0.614], ["Y", 0.2766, 0.7264, 0.835], ["Si", 0.4354, 0.2209, 0.3306], ["Si", 0.1407, 0.1385, 0.0378], ["O", 0.3913, 0.083, 0.3224], ["O", 0.1181, 0.5421, 0.0815], ["O", 0.4001, 0.0547, 0.6065], ["Y", 0.7289, 0.072, 0.5833], ["O", 0.2174, 0.261, 0.0245], ["Si", 0.8373, 0.5604, 0.868], ["Y", 0.6825, 0.3214, 0.7464], ["O", 0.7732, 0.6888, 0.8858], ["O", 0.6278, 0.0685, 0.4154], ["O", 0.8804, 0.2669, 0.0798], ["O", 0.3082, 0.594, 0.5176], ["N", 0.9698, 0.3021, 0.477], ["O", 0.5675, 0.4803, 0.6397], ["O", 0.125, 0.346, 0.6904], ["O", 0.5895, 0.5728, 0.0442], ["Y", 0.2992, 0.2364, 0.5784], ["Si", 0.4832, 0.4951, 0.7562], ["O", 0.4496, 0.2648, 0.466], ["O", 0.6409, 0.1387, 0.7303], ["O", 0.3611, 0.3012, 0.2428], ["O", 0.204, 0.8564, 0.1844], ["Y", 0.9388, 0.3405, 0.6694], ["O", 0.4782, 0.753, 0.4491], ["Si", 0.2896, 0.044, 0.871], ["Y", 0.5135, 0.0071, 0.7623], ["O", 0.9679, 0.6052, 0.9154], ["O", 0.3615, 0.4099, 0.7217], ["Y", 0.2082, 0.0128, 0.3117], ["O", 0.1898, 0.1068, 0.4866], ["N", 0.0335, 0.5405, 0.4912], ["O", 0.158, 0.7669, 0.9775], ["Y", 0.923, 0.0837, 0.1696], ["Y", 0.1948, 0.3839, 0.1834], ["O", 0.8462, 0.2712, 0.8422], ["N", 0.1616, 0.7364, 0.6507], ["Si", 0.7677, 0.8024, 0.7888], ["O", 0.7792, 0.4271, 0.3707], ["Y", 0.0055, 0.1059, 0.5045], ["O", 0.1792, 0.537, 0.8538], ["O", 0.8596, 0.6064, 0.2012], ["O", 0.0231, 0.4066, 0.2785], ["O", 0.0032, 0.9036, 0.0749], ["O", 0.781, 0.4789, 0.97], ["Y", 0.4701, 0.9528, 0.4553], ["Si", 0.3077, 0.5019, 0.4095], ["Y", 0.8307, 0.4084, 0.1835], ["Si", 0.912, 0.8995, 0.3735], ["O", 0.6846, 0.8334, 0.0803], ["Si", 0.6357, 0.4548, 0.9868], ["N", 0.2075, 0.1274, 0.7762], ["Y", 0.5577, 0.7303, 0.9507], ["O", 0.6, 0.844, 0.2968], ["O", 0.2419, 0.577, 0.303], ["O", 0.7647, 0.7365, 0.6636], ["Y", 0.8632, 0.6152, 0.3866], ["Si", 0.6704, 0.1398, 0.3024], ["O", 0.9136, 0.1418, 0.6642], ["Y", 0.185, 0.5293, 0.6393], ["N", 0.5647, 0.4205, 0.8604], ["N", 0.2028, 0.0109, 0.9912]]}, "run_times": ["r²SCAN and HSE06 on the channel's crystal in our DFT code (8 atoms): 8 s on 16 vCPUs (Intel Xeon).", "melt, quench and vibrations of the glass with PET-MAD, 6 runs (107 atoms): 1,632 to 2,508 s each on 4 vCPUs (AMD EPYC).", "r²SCAN relaxation of the glass in our DFT code, 6 runs (107 atoms): 101 to 307 s each on 16 vCPUs (AMD EPYC, Intel Xeon).", "levels of the glass in our DFT code, once with HSE06 and twice with dielectric-dependent PBE0, 6 runs (107 atoms): 181 to 461 s each on 16 vCPUs (AMD EPYC, Intel Xeon).", "melt and quench of the insulator on the channel with PET-MAD, 10 runs (281 atoms): 1,162 to 1,492 s each on 16 vCPUs (AMD EPYC).", "r²SCAN relaxation of the stack in our DFT code, 10 runs (377 atoms): 168 to 832 s each on 16 vCPUs (AMD EPYC, Intel Xeon)."]}